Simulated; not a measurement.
{"material": "P6₃/mmc C(0001) on I4/mmm MoSi₂(101)", "family": "joints between two conductors", "design": {"substrate": "MoSi2", "film": "C P6_3/mmc", "fit": 1}, "method": "One abrupt interface between two stoichiometric slabs in vacuum, at 0 K, with the film strained to the substrate. Indices are on the axes of each space group's standard setting. Each crystal was relaxed beforehand in r²SCAN+rVV10 in VASP. The learned potential PET-MAD ranked its faces and endings, and with D3 chose the arrangement, and but for magnetic metals and some other magnets set the film's thinning and inner displacements and each slab's far face, which DFT holds as they are. r²SCAN+rVV10 in our DFT code (PAW, 480 eV, dipole correction) relaxed up to 6 Å on each side of the interface, and the same atoms of each slab alone, for up to three pairs of endings. The values are those of the pair with the highest work of separation less the cost of its two cuts, which is the potential's less what the bare slabs gain in DFT.", "check_against_measurements": {"summary": "The works were compared with published values for 30 pairs. The 6 pairs of solid elements, whose values rest on estimated surface energies, were 0.27 J/m² off (root mean square), but the 24 of a metal on a carbide, nitride or boride, mostly measured as liquid drops and then raised by 28% (the median by which the solid metals' calculated surface energies exceed their liquids' measured surface tensions), were 1.3 J/m² too high on average, and their differences hardly beat predicting none (1.15 against 1.26 J/m²). The work functions of 41 faces, nearly all of elements, were 0.31 eV off, and 0.11 eV too low on average. Works between other compounds, and the distance, are unchecked. About a fifth of the library was added after this comparison: most of its magnets, ordered alloys and semimetals, every crystal of over 24 atoms, and those with Pr, Nd or a noble gas.", "properties": {"work of separation": {"bar": "missed, with an error in a change of 1.18 J/m², against a bar of 0.45 and 1.44 for predicting no change", "least_change_taken_as_resolved": "1.45 J/m²"}, "contact potential": {"bar": "missed, with an error in a change of 0.41 eV, against a bar of 0.30 and 0.82 for predicting no change", "least_change_taken_as_resolved": "0.45 eV"}}}, "warnings": ["Nothing tests how far the two crystals would react in time, or whether this interface could be grown. Other faces, endings or oxygen contents can give very different values."], "caution": "Some of these results are doubtful; see the notes after them.", "substrate": {"formula": "MoSi2", "space_group": "I4/mmm", "lattice_lengths_A": [3.198, 3.198, 7.817], "face": "(101)", "cells_in_the_ending": 1, "outer_planes_before_relaxing": "Si, Mo at 1.0 Å, Si at 2.0 Å, Si at 3.0 Å", "on_the_relaxed_bare_face": "each element's outermost atom lies at a depth of 0.0 Å for Si and 0.9 Å for Mo", "bare_work_function_eV": 5.12}, "film": {"formula": "C", "space_group": "P6_3/mmc", "lattice_lengths_A": [2.456, 2.456, 6.64], "face": "(0001)", "cells_in_the_ending": 1, "outer_planes_before_relaxing": "C₂, C₂ at 3.3 Å", "note": "The lattice lengths are the unstrained crystal's, and the bare levels the strained film's.", "bare_work_function_eV": 4.18}, "fit": "8 cells of C(0001) on 3 of MoSi₂(101), with [1-540] along [1-3-1], in 40.5 Å² and 100 atoms; the film is strained by −0.7% and −2.3% in the plane and +0.2% along its normal", "values": {"work_of_separation_J_per_m2": 0.39, "shortest_distance_across_A": 3.39, "contact_potential_eV": -0.94}, "standard_errors": {"contact_potential_eV": 0.12}, "definitions": {"work_of_separation_J_per_m2": "The energy to part the interface into two relaxed slabs, with the film still strained.", "shortest_distance_across_A": "The shortest distance between an atom of the substrate and one of the film.", "contact_potential_eV": "The film's work function less the substrate's, on the bare faces that join.", "standard_errors": "Rough allowances for tied endings, a field in a slab, charge in r²SCAN's bands or a semimetal's gap on the k-mesh. They aren't statistical, and leave out the method's own error."}, "search": ["the learned potential PET-MAD, with D3's dispersion, relaxed 32 placings, and has a work of separation of 0.32 J/m² for this one", "MoSi₂ ends, before relaxing and in one cell of its face, in Si, Mo at 1.0 Å, Si at 2.0 Å, Si at 3.0 Å", "C ends, before relaxing and in one cell of its face, in C₂, C₂ at 3.3 Å"], "other_endings": [], "bonding": "shortest distance across 3.39 Å (C–Si, the film's atom first); contacts within 1.17 times their covalent radii and 0.7 Å of both atoms' shortest: none", "structure": {"cell_A": [[4.797, 4.223, 0.0], [-4.797, 4.223, 0.0], [0.0, 0.0, 38.4]], "symbols": "Si Mo Si Si Mo Si Si Mo Si Si Mo Si Si Mo Si Si Mo Si Si Mo Si Si Mo Si Si Mo Si Si Mo Si Si Mo Si Si Mo Si C C C C C C C C C C C C C C C C C C C C C C C C C C C C C C C C C C C C C C C C C C C C C C C C C C C C C C C C C C C C C C C C", "substrate_atoms": 36, "positions_from_the_learned_potential_A": [[0.0, 7.3, 7.1], [0.0, 4.87, 8.0], [1.6, 6.63, 8.91], [1.6, 4.23, 9.88], [-0.0, 6.02, 10.9], [-3.2, 3.6, 11.87], [1.6, 5.43, 12.85], [-0.0, 7.23, 13.82], [-0.0, 4.81, 14.83], [1.6, 6.62, 15.82], [-1.6, 4.17, 16.71], [-0.0, 5.95, 17.61], [1.6, 3.08, 7.1], [-3.2, 4.87, 8.0], [-1.6, 6.63, 8.91], [-1.6, 4.23, 9.88], [1.6, 1.8, 10.9], [3.2, 3.6, 11.87], [-1.6, 5.43, 12.85], [1.6, 3.01, 13.82], [-3.2, 4.81, 14.83], [-1.6, 6.62, 15.82], [-0.0, 8.39, 16.71], [1.59, 1.72, 17.62], [-1.6, 3.08, 7.1], [3.2, 4.87, 8.0], [0.0, 2.41, 8.91], [0.0, 0.0, 9.88], [-1.6, 1.8, 10.9], [0.0, 3.6, 11.87], [0.0, 1.21, 12.85], [-1.6, 3.01, 13.82], [3.2, 4.81, 14.83], [-0.0, 2.4, 15.82], [1.59, 4.17, 16.71], [-1.6, 1.72, 17.62], [1.21, 5.74, 31.3], [1.21, 4.33, 31.3], [1.23, 5.74, 27.76], [0.03, 5.03, 27.76], [1.2, 5.73, 24.29], [1.2, 4.33, 24.29], [1.19, 5.71, 20.91], [-0.01, 5.01, 20.9], [2.41, 3.62, 31.3], [2.41, 2.22, 31.3], [2.43, 3.62, 27.76], [1.23, 2.92, 27.76], [2.4, 3.62, 24.29], [2.4, 2.22, 24.29], [2.39, 3.6, 20.93], [1.19, 2.9, 20.92], [-1.19, 5.74, 31.3], [-1.19, 4.33, 31.3], [-1.17, 5.74, 27.76], [-2.36, 5.03, 27.76], [-1.2, 5.73, 24.29], [-1.2, 4.33, 24.29], [-1.21, 5.71, 20.91], [-2.41, 5.0, 20.93], [0.01, 3.62, 31.3], [0.01, 2.22, 31.3], [0.03, 3.62, 27.76], [-1.17, 2.92, 27.76], [0.0, 3.62, 24.29], [0.0, 2.22, 24.29], [-0.01, 3.6, 20.91], [-1.2, 2.9, 20.92], [1.21, 1.51, 31.3], [-3.59, 4.33, 31.3], [1.23, 1.51, 27.76], [0.03, 0.81, 27.76], [1.2, 1.51, 24.29], [-3.6, 4.33, 24.29], [1.19, 1.49, 20.93], [-0.01, 0.78, 20.94], [-2.39, 3.62, 31.3], [-2.39, 2.22, 31.3], [-2.36, 3.62, 27.76], [1.23, 7.14, 27.76], [-2.4, 3.62, 24.29], [-2.4, 2.22, 24.29], [-2.4, 3.6, 20.93], [1.19, 7.12, 20.92], [-1.19, 1.51, 31.3], [3.61, 4.33, 31.3], [-1.17, 1.51, 27.76], [2.43, 5.03, 27.76], [-1.2, 1.51, 24.29], [3.6, 4.33, 24.29], [-1.2, 1.49, 20.93], [2.39, 5.0, 20.93], [0.01, 7.85, 31.3], [0.01, 6.44, 31.3], [0.03, 7.85, 27.76], [-1.17, 7.14, 27.76], [0.0, 7.85, 24.29], [0.0, 6.44, 24.29], [-0.01, 7.82, 20.93], [-1.21, 7.12, 20.92]], "relaxed_positions_A": [[0.0, 7.3, 7.1], [0.0, 4.87, 8.0], [1.6, 6.63, 8.91], [1.6, 4.23, 9.88], [-0.0, 6.02, 10.9], [-3.2, 3.6, 11.87], [1.6, 5.42, 12.85], [-0.0, 7.22, 13.82], [-0.0, 4.8, 14.85], [1.6, 6.62, 15.82], [-1.6, 4.16, 16.73], [-0.0, 5.92, 17.61], [1.6, 3.08, 7.1], [-3.2, 4.87, 8.0], [-1.6, 6.63, 8.91], [-1.6, 4.23, 9.88], [1.6, 1.8, 10.9], [3.2, 3.6, 11.87], [-1.6, 5.42, 12.85], [1.6, 3.0, 13.82], [-3.2, 4.8, 14.85], [-1.6, 6.62, 15.82], [-0.0, 8.38, 16.73], [1.6, 1.7, 17.61], [-1.6, 3.08, 7.1], [3.2, 4.87, 8.0], [0.0, 2.41, 8.91], [0.0, 0.0, 9.88], [-1.6, 1.8, 10.9], [0.0, 3.6, 11.87], [-0.0, 1.2, 12.85], [-1.6, 3.0, 13.82], [3.2, 4.8, 14.85], [-0.0, 2.4, 15.82], [1.6, 4.16, 16.73], [-1.6, 1.7, 17.61], [1.18, 5.69, 31.15], [1.18, 4.29, 31.15], [1.2, 5.69, 27.62], [0.0, 4.99, 27.62], [1.19, 5.75, 24.29], [1.19, 4.34, 24.29], [1.2, 5.72, 20.97], [0.0, 5.02, 20.98], [2.38, 3.58, 31.15], [2.38, 2.18, 31.15], [2.4, 3.58, 27.62], [1.2, 2.88, 27.62], [2.39, 3.63, 24.29], [2.39, 2.23, 24.29], [2.4, 3.61, 20.96], [1.2, 2.9, 20.97], [-1.22, 5.69, 31.15], [-1.22, 4.29, 31.15], [-1.2, 5.69, 27.62], [-2.39, 4.99, 27.62], [-1.21, 5.75, 24.29], [-1.21, 4.34, 24.29], [-1.2, 5.72, 20.97], [-2.4, 5.02, 20.97], [-0.02, 3.58, 31.15], [-0.02, 2.18, 31.15], [0.0, 3.58, 27.62], [-1.2, 2.88, 27.62], [-0.01, 3.64, 24.29], [-0.01, 2.23, 24.29], [0.0, 3.61, 20.97], [-1.2, 2.91, 20.97], [1.18, 1.47, 31.15], [-3.62, 4.29, 31.15], [1.2, 1.47, 27.62], [0.0, 0.76, 27.62], [1.19, 1.52, 24.29], [-3.61, 4.34, 24.29], [1.2, 1.5, 20.97], [-0.0, 0.79, 20.98], [-2.42, 3.58, 31.15], [-2.42, 2.18, 31.15], [-2.39, 3.58, 27.62], [1.2, 7.1, 27.62], [-2.41, 3.63, 24.29], [-2.41, 2.23, 24.29], [-2.4, 3.61, 20.96], [1.2, 7.13, 20.96], [-1.22, 1.47, 31.15], [3.57, 4.29, 31.15], [-1.2, 1.47, 27.62], [2.4, 4.99, 27.62], [-1.21, 1.53, 24.29], [3.58, 4.34, 24.29], [-1.2, 1.5, 20.97], [2.4, 5.02, 20.97], [-0.02, 7.81, 31.15], [-0.02, 6.4, 31.15], [0.0, 7.81, 27.62], [-1.2, 7.1, 27.62], [-0.02, 7.86, 24.29], [-0.01, 6.45, 24.29], [0.0, 7.83, 20.97], [-1.2, 7.13, 20.96]], "largest_force_eV_per_A": 0.153}, "notes_on_the_results": {"warnings": ["C has few states at its Fermi level, which its faces, strain or doping can therefore move, and it's calculated without spin–orbit coupling. On this k-mesh its slab shows a gap of 0.24 eV, within which that level is unsure, and the standard errors allow half of it."]}, "run_times": ["structure search with the learned potential PET-MAD and D3 (100 atoms): 348 s on 16 vCPUs (AMD EPYC).", "r²SCAN+rVV10 relaxation of a slab in our DFT code, 3 runs (36 to 100 atoms): 97 to 729 s each on 16 vCPUs (AMD EPYC).", "r²SCAN+rVV10 single point of a slab in our DFT code, 3 runs (36 to 100 atoms): 62 to 218 s each on 16 vCPUs (AMD EPYC, Intel Xeon)."]}